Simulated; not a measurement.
{"formula": "CaTe2O5", "space_group": "P2_1/c", "property": "the electronic and static permittivities, Born charges and optical vibrations at Γ", "method": {"name": "the dielectric response, starting from the crystal as relaxed in LDA", "program": "our DFT code", "run_in": "LDA", "as_run": ["Our DFT code calculated the response to a field and the vibrations at Γ by perturbation theory in LDA, for the relaxed crystal. The k-mesh may be coarse for the vibrations. It wasn't refined further, since a small error in their forces would change the static permittivity by under 4%."], "by_quantity": ["birefringence: LDA, of the electrons alone, at long wavelengths; in size", "refractive index: LDA, of the electrons alone, at long wavelengths"], "in_general": "Perturbation theory gives the electronic permittivity and, except in most magnets, the Born charges. Where it can't take the ground state's functional, another stands in. Harmonic vibrations give the ions' part. Against measurements, r²SCAN's electronic permittivity was typically 5% off (HSE06's 2%), at worst 31% high or 66% low, and the top frequency 3%. Across 120 crystals, r²SCAN's static permittivity was typically 4% off below 20, and 21% above. Our DFT code gives the electrons' response and force constants. A repeat uses VASP. Our own scripts take slopes where runs give only forces or Berry phases, impose symmetry and sum rules, find the modes, and apply Gonze and Lee's formulas."}, "notes": ["Our DFT code calculated the response to a field and the vibrations at Γ by perturbation theory in LDA, for the relaxed crystal. The k-mesh may be coarse for the vibrations. It wasn't refined further, since a small error in their forces would change the static permittivity by under 4%."], "values": {"electronic_permittivity": 4.12, "static_permittivity": 13.3, "refractive_index": 2.03, "birefringence": 0.167, "lowest_optical_vibration_at_Γ_in_cm⁻¹": 60, "highest_vibration_at_Γ_without_the_longitudinal_shift_in_cm⁻¹": 788, "highest_vibration_at_Γ_with_the_longitudinal_shift_in_cm⁻¹": 789}, "structure": {"cell": {"a": 9.199, "b": 5.546, "c": 10.874, "beta": 115.14}, "sites": [["Ca", "4e", 0.0185, 0.1998, 0.1395], ["Te", "4e", 0.2699, 0.6785, 0.2272], ["Te", "4e", 0.3482, 0.1558, 0.4887], ["O", "4e", 0.115, 0.6489, 0.5878], ["O", "4e", 0.1528, 0.4933, 0.2985], ["O", "4e", 0.1989, 0.5288, 0.8454], ["O", "4e", 0.227, 0.1031, 0.6022], ["O", "4e", 0.48, 0.6047, 0.0954]], "relaxed_in": "LDA", "starting_structure": "a measured one from the Crystallography Open Database"}, "notes_on_the_results": {"notes": ["Electronic permittivity ε∞, with the ions held: 3.85 along b, and from 3.97 to 4.54 in the plane of a and c, with a mean of 4.12. Well below the gap and above the vibrations, the mean gives a refractive index of 2.030, and the birefringence is 0.167.", "Born charges in e, as means over directions, with their range over an element's sites: Ca +2.69, Te +3.70 to +3.76, O −2.26 to −1.88.", "Static permittivity, with the ions free and the cell held: 10.9 along b, and from 9.78 to 19.2 in the plane of a and c, with a mean of 13.3. Of the 9.17 that the ions add to the mean, 1.39 comes from the vibration at 71 cm⁻¹ (kinetic energy 74% Te and 17% O). The lowest vibration that adds 0.1 or more is at 67 cm⁻¹ (71% Te and 28% O), and adds 0.15. The polar vibrations' mean frequency, weighted by what each adds and taken over inverse squares, is 129 cm⁻¹.", "Optical vibrations at Γ, without the longitudinal shift, run from 60 to 788 cm⁻¹, and number 93. The lowest one's kinetic energy is 79% Te and 13% O, and the highest one's 92% O. With the field that a long polar wave brings, the highest frequency in any direction is 789 cm⁻¹."]}, "run_times": {"this_calculation": ["Our DFT code, LDA DFPT Γ-point phonons, permittivity and Born charges with their ground state (32 atoms, 24 k-points, further k-points of its own for the field's response): 98 s on 16 vCPUs (AMD EPYC)."]}}